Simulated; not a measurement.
{"formula": "LaMg2Ir2", "space_group": "I4/mmm", "property": "plasma frequency and Fermi velocity", "method": {"name": "r²SCAN", "program": "The DFT code and BoltzTraP2 26.3.1", "known_error": "In our tests on 28 metals, its plasma frequencies missed the measured ones by 13% in the median and were mostly too high, most of all in the magnets Fe and FeSn, at 1.7 and 2.6 times the measured."}, "notes": ["BoltzTraP2 interpolated the bands from 525 irreducible k-points. The sums over the Fermi surface are at 300 K, without spin–orbit coupling. The plasma frequency is Drude's, unscreened. All electrons are taken to have one mean free path λ, which isn't calculated. Correlations that make electrons heavier are left out."], "values": {"plasma_frequency_eV": 3.93, "rms_fermi_velocity_1e5_m_per_s": 5.59, "resistivity_times_mean_free_path_1e-16_ohm_m2": 18.8, "lowest_plasma_frequency_eV": 2.77, "highest_plasma_frequency_eV": 5.56, "resistivity_times_mean_free_path_along_best_axis_1e-16_ohm_m2": 9.31, "resistivity_times_mean_free_path_along_worst_axis_1e-16_ohm_m2": 38.3}, "structure": {"cell": {"a": 4.203, "c": 11.716}, "sites": [["La", "2a", 0, 0, 0], ["Mg", "4d", 0, 0.5, 0.25], ["Ir", "4e", 0, 0, 0.3942]], "relaxed_in": "r²SCAN", "starting_structure": "a calculated one from the Alexandria database"}, "ground_state": {"method": "r²SCAN", "program": "dft", "energy_above_hull_meV_per_atom": 49, "magnetic_order": "none"}, "notes_on_the_results": {"notes": ["The plasma frequency is 2.77 eV in the ab plane and 5.56 along c, with a root mean square of 3.93. On their own k-mesh, these sums have 0.39 states per eV and atom at the Fermi level.", "The resistivity times λ is 38.3 × 10⁻¹⁶ Ω m² in the ab plane and 9.31 along c, with a harmonic mean of 18.8.", "The remaining notes are on the crystal's structure and ground state.", "Spin–orbit coupling takes the ground state's density of states at the Fermi level from 0.40 to 0.49 per eV per atom."]}, "run_times": {"this_property": ["r²SCAN single point with band energies, 4 runs (5 atoms, 512 k-points): from 11 s (bands at 87 k-points) to 22 s (bands at 320 k-points) on 4 vCPUs (AMD EPYC), summing to 67 s.", "r²SCAN single point with band energies (5 atoms, 512 k-points, bands at 525 k-points): 8 s on 16 vCPUs (AMD EPYC).", "BoltzTraP2, band interpolation and Boltzmann transport, 3 runs (5 atoms, 4 bands): from 5 s (87 irreducible k-points) to 6 s (525 irreducible k-points) on 4 vCPUs (Intel Xeon), summing to 16 s.", "Together these used 7.7 vCPU-minutes."]}}